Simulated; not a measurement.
{"step": "Al(CH3)I2* → AlI2* + CH3*", "face": "Mo(111)", "about": "Part of a network of reactions for the thermal atomic layer deposition of Mo on itself. The slab was cut from the crystal at rev-vdW-DF2's lattice (a = 3.149 Å), and is 9.7 Å thick, with its lowest 50% of atoms held. In rev-vdW-DF2 its surface energy is 8% above that of the lowest face that was tried, (110). In rev-vdW-DF2's tests of this slab with Cl, CO and an adatom, a finer k-mesh than the energies' moved an energy of adsorption by up to 0.03 eV (1.5%), a wider cell (where the site was the same) by 0.010 eV (0.6%), and more held layers by 0.06 eV (3.7%), where the percentages are of those energies' mean size.", "method": "Plane-wave PAW DFT in our DFT code. rev-vdW-DF2 made the structures and vibrations, from starts that learned potentials proposed, and r²SCAN+rVV10, optB88-vdW and RPBE are single points on those structures. optB88-vdW is close kin to rev-vdW-DF2, so their agreement shows little, and RPBE has no dispersion, so it binds large fragments too weakly. A star marks what is adsorbed. Each fragment is alone in its cell on a clean face, where a film that grows is crowded and rough. Energies are electronic, with no zero-point energy unless they say so. The slab is Mo84, with its lowest 42 atoms held, in a cell of 1.20 nm² by 25 Å, with a dipole correction. Its k-mesh is 2×2 shifted for structures and 3×3 shifted for energies, which are extrapolated from a Gaussian smearing of 0.2 eV. Each energy had a search for lower electronic states. rev-vdW-DF2's also tested for a magnet, and the other methods have spin only where it found one. Wavenumbers are with the slab held still, so by the reduced mass the stretch of a bond to one of its atoms is too low, by up to about half where that atom is much the lighter. Reactants and products are each at their lowest found, and apart, from runs that aren't among those timed here. Free molecules and solids were relaxed in rev-vdW-DF2 too, in cells and meshes of their own, and each method has one cutoff for them and the slab. Atoms count as bonded within 1.22 times the sum of their covalent radii plus 0.1 Å, and hollows of different stacking aren't told apart.", "search": "The learned potential PET-MAD began 18 scans and 40 guesses with the bonds half made, and refined the lowest, which it also tried at 24 other places. Another learned potential climbed from 32 copies of the lowest tops. DFT tried 2 of the lowest paths, and a lower one may exist. Moves between sites and conformers are taken to be faster than the step. One calculator jumped between all these structures, which is the likely cause of any warning on its trajectory's energy.", "known_errors": ["Against 15 barriers of small molecules on Ru, Rh, Ir and NiAl, derived from measurements (three are those of functionals that match molecular beams, one of them RPBE), the mean absolute error was 0.41 eV (46% of the mean size) in rev-vdW-DF2, 0.50 (55%) in r²SCAN+rVV10, 0.35 (39%) in optB88-vdW and 0.16 (18%) in RPBE. On average rev-vdW-DF2 put the 7 from the gas 0.56 eV (77%) too low, the 5 splittings on the surface 0.29 eV (31%) too low and the 3 recombinations 0.28 eV (22%) too high. In rev-vdW-DF2, 29 differences between them of over 0.2 eV (0.87 on average) were 58% off, and 86% had the right sign. So rev-vdW-DF2 missed our pass mark (0.2 eV and 25%, with differences under 50% off and 85% right in sign). RPBE met it. Trends between faces are barely tested. No measured case had a halogen, a precursor or a large ligand, or was on Mo or a silicide.", "In all 26 whole reactions that were checked against tabulated enthalpies (of metal halides, carbonyls and RuO₄), all four methods put the way from the gaseous precursor to the film too far uphill, by a mean 1.6 to 1.9 eV a molecule (47% to 57% of the mean size). Their spread doesn't show this error, and how it's shared among the steps is unknown.", "A random 162 steps were searched again on PET-MAD alone, about three times as hard and from another seed. In rev-vdW-DF2 its top was over 0.1 eV lower (about 14% of a typical barrier) in 24, and that much higher in 11. Only 10 of the lower ones were converged saddles that lead to the products, and those were at most 0.5 eV lower.", "As a test of the program alone, VASP made r²SCAN+rVV10 single points on the same structures for 1099 steps of smaller fragments without spin. Its barriers differed from our DFT code's by a mean 0.004 eV (0.6% of their mean size), and by at most 0.03."], "outcome": "The top is a saddle that was converged on DFT's forces, with a negative curvature along its mode. DFT relaxations from its two sides gave the structures before and after it. Those could stop at 0.05 eV/Å, so either may be a shelf and no true minimum.", "top_above_the_reactants_eV": {"rev-vdW-DF2": 0.52, "r²SCAN+rVV10": 0.55, "optB88-vdW": 0.55, "RPBE": 0.6, "range": "0.08 eV, 14% of their mean size (0.03 eV without RPBE)"}, "top_above_the_free_molecule_eV": {"rev-vdW-DF2": -3.52, "r²SCAN+rVV10": -3.97, "optB88-vdW": -3.39, "RPBE": -2.19, "range": "1.78 eV, 54% of their mean size (0.58 eV without RPBE)", "signs": "agree"}, "reaction_energy_eV": {"rev-vdW-DF2": 0.03, "r²SCAN+rVV10": 0.03, "optB88-vdW": 0.05, "RPBE": 0.06, "range": "0.03 eV, of values near zero (0.02 eV without RPBE)", "signs": "too near zero to tell"}, "rates": {"about": "By transition-state theory, at kT/h over the highest in free energy of the top and the two sides, with no tunnelling, diffusion or count of equivalent paths. Where two fragments meet, a constant is per site, and is to be multiplied by both coverages. The adsorbate's atoms vibrate harmonically on a rigid slab, with imaginary modes and those under 50 cm⁻¹ raised to that, which understates the entropy of what is loosely bound.", "°C": [200, 300, 400], "forward": {"rev-vdW-DF2_zero_point_change_to_the_top_eV": -0.04, "rev-vdW-DF2_prefactor_over_the_top_at_300_°C_per_s": "2.8e+12", "log10_rate_constant_per_s": {"rev-vdW-DF2": [7.3, 8.2, 8.8], "r²SCAN+rVV10": [6.9, 7.9, 8.6], "optB88-vdW": [7.0, 8.0, 8.6], "RPBE": [6.4, 7.5, 8.2], "range": [0.9, 0.7, 0.6], "range_without_RPBE": [0.4, 0.3, 0.2]}}, "backward": {"rev-vdW-DF2_zero_point_change_to_the_top_eV": -0.01, "rev-vdW-DF2_prefactor_over_the_top_at_300_°C_per_s": "2.6e+12", "log10_rate_constant_per_s": {"rev-vdW-DF2": [7.4, 8.3, 8.9], "r²SCAN+rVV10": [7.0, 8.0, 8.6], "optB88-vdW": [7.2, 8.1, 8.8], "RPBE": [6.7, 7.8, 8.5], "range": [0.7, 0.5, 0.4], "range_without_RPBE": [0.4, 0.3, 0.3]}}, "from_the_gas": {"about": "Of an ideal gas that is trapped at every collision, and then either leaves or takes this step, on 15 sites a nm².", "collisions_per_site_and_s_at_10_Pa": [4700.0, 4300.0, 3900.0], "log10_chance_per_collision": {"rev-vdW-DF2": [0.0, 0.0, 0.0], "r²SCAN+rVV10": [0.0, 0.0, 0.0], "optB88-vdW": [0.0, 0.0, 0.0], "RPBE": [0.0, 0.0, 0.0], "range": [0.0, 0.0, 0.0], "range_without_RPBE": [0.0, 0.0, 0.0]}}}, "in_rev-vdW-DF2": {"apart": {"Al(CH3)I2*": "Al to 7 Mo; C to 1 Mo; I to 1 Mo (×2)", "AlI2*": "Al to 7 Mo; I to 1 Mo (×2)", "CH3*": "C to 3 Mo"}, "along_the_path": {"before": {"eV_against_the_top_on_the_structures_mesh": -0.51, "parting_Al1–C2_Å": 2.19, "bonded": "Al to 7 Mo; C to 1 Mo; I to 1 Mo (×2)"}, "top": {"eV_against_the_top_on_the_structures_mesh": 0.0, "parting_Al1–C2_Å": 2.77, "bonded": "Al to 7 Mo; C to 2 Mo; I to 1 Mo (×2)"}, "after": {"eV_against_the_top_on_the_structures_mesh": -0.41, "parting_Al1–C2_Å": 3.4, "bonded": "Al to 7 Mo; C to 3 Mo; H to 1 Mo (×2); I to 1 Mo (×2)"}}, "at_the_top": {"bonds_to_the_slab_Å": {"Al1–Mo(s)": [2.59, 2.76, 2.78, 2.84, 2.98, 3.05, 3.09], "C2–Mo(s)": [2.27, 2.52], "I6–Mo(s)": [2.72], "I7–Mo(s)": [2.84]}, "own_bonds_Å": {"C2–H3": 1.14, "C2–H4": 1.11, "C2–H5": 1.1, "Al1–I6": 3.06, "Al1–I7": 2.74}, "bader_charge_e": -0.55, "bader_charges_e": {"Al1": 1.03, "C2": -0.51, "H3": -0.06, "H4": 0.02, "H5": 0.01, "I6": -0.47, "I7": -0.58}, "work_function_eV": {"clean": 4.27, "with_it": 4.39}, "d_band_centre_of_the_bonded_atoms_when_clean_eV": -0.17, "largest_move_of_a_slab_atom_Å": 0.2, "wavenumbers_cm-1": "40i 20 30 61 67 102 121 163 200 216 299 320 359 479 562 1165 1274 1354 2548 2882 2951", "structure_Å": "Al1 0.00 0.00 1.00; C2 1.87 -1.94 1.67; H3 1.34 -2.93 1.53; H4 2.92 -2.20 1.91; H5 1.40 -1.55 2.59; I6 -1.60 -1.83 2.87; I7 -0.26 2.01 2.84; Mo(s) 0.08 -0.03 -1.59; Mo(s) -2.41 0.47 -0.69; Mo(s) 0.90 -2.43 -0.60; Mo(s) 1.77 1.90 -0.68; Mo(s) -0.81 2.50 0.10; Mo(s) 2.63 -0.52 0.07; Mo(s) -1.72 -1.99 0.16"}}, "notes": ["No barrier was sought between the gas and its adsorbed state."], "run_times": ["a search for a fragment's poses with the learned potential PET-MAD (91 atoms): 747 s on 16 vCPUs (AMD EPYC).", "a search for a step's saddles with the learned potential PET-MAD (91 atoms): 1,101 s on 16 vCPUs (Intel Xeon).", "rev-vdW-DF2 search for a saddle and its ends in our DFT code, with the learned potential PET-MAD choosing the steps (91 atoms): 2,024 s on 16 vCPUs (Intel Xeon).", "rev-vdW-DF2 relaxation of a slab in our DFT code (84 atoms): 71 s on 16 vCPUs (Intel Xeon).", "rev-vdW-DF2 single point on a slab in our DFT code, with a search for lower electronic states, 3 runs (84 to 91 atoms): 55 to 929 s each on 16 vCPUs (AMD EPYC, Intel Xeon).", "r²SCAN+rVV10 single point on a slab in our DFT code, with a search for lower electronic states, 2 runs (84 to 91 atoms): 183 to 227 s each on 16 vCPUs (AMD EPYC).", "optB88-vdW single point on a slab in our DFT code, with a search for lower electronic states, 2 runs (84 to 91 atoms): 81 to 88 s each on 16 vCPUs (AMD EPYC, Intel Xeon).", "RPBE single point on a slab in our DFT code, with a search for lower electronic states, 2 runs (84 to 91 atoms): 168 to 185 s each on 16 vCPUs (Intel Xeon).", "searches for saddles and their ends with a learned potential, and not DFT (91 atoms): 23 s on one shared H100.", "rev-vdW-DF2 force constants of an adsorbate by finite differences in our DFT code, 2 runs (91 atoms): 374 to 705 s each on 16 vCPUs (AMD EPYC)."]}